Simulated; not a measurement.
{"formula": "Mg2Ge2As3P", "space_group": "C2", "property": "Raman spectrum", "method": {"name": "harmonic modes at Γ, from force constants, Born charges and Raman tensors by perturbation theory in r²SCAN, with Placzek's formula for a powder's areas at 532 nm and 300 K, off resonance", "program": "The DFT code, with our own scripts for the modes, their symmetries and their areas", "known_error": "In our tests on 40 insulators, half of 110 measured Raman lines were met within 1.4%, and nine in ten within 7%; the line of largest area was the one that is measured strongest in 8 of 10 crystals (whose spectra we took from memory), and no efficiency was set against a measured one."}, "notes": ["Strongest means of largest area. Widths aren't calculated, and a narrow line may stand taller.", "Only a few kinds of bond are examined in naming a mode's motion, so it may also stretch others.", "Stability away from Γ wasn't calculated.", "The remaining notes are on the crystal's structure and ground state.", "The gap in r²SCAN is typically 20 to 30% too narrow, by our tests."], "caution": "Some of these results are doubtful; see the notes after them.", "structure": {"cell": {"a": 12.411, "b": 5.931, "c": 5.892, "beta": 117.86}, "sites": [["Mg", "4c", 0.1209, 0, 0.8637], ["Ge", "4c", 0.1235, 0.488, 0.3786], ["As", "2a", 0, 0.7149, 0], ["As", "4c", 0.2501, 0.7412, 0.727], ["P", "2b", 0, 0.2741, 0.5]], "relaxed_in": "r²SCAN", "starting_structure": "a calculated one from the Open Quantum Materials Database"}, "values": {"lines_allowed_by_symmetry": 21, "strongest_line_cm-1": 209, "strongest_line_percent_of_area": 21, "strongest_line_efficiency_1e-9_per_cm_per_sr": 1500, "total_efficiency_1e-9_per_cm_per_sr": 7400, "lines": [{"frequency_cm-1": 83, "symmetry": "B", "area_percent_of_strongest": 9, "kinetic_energy_and_motion": "As 57%, Mg 19%, Ge 18%"}, {"frequency_cm-1": 84, "symmetry": "A", "area_percent_of_strongest": 16, "kinetic_energy_and_motion": "As 61%, Mg 18%, Ge 17%"}, {"frequency_cm-1": 114, "symmetry": "A", "area_percent_of_strongest": 59, "kinetic_energy_and_motion": "As 59%, Ge 33%"}, {"frequency_cm-1": 115, "symmetry": "B", "area_percent_of_strongest": 2, "kinetic_energy_and_motion": "As 40%, Ge 28%, Mg 25%"}, {"frequency_cm-1": 123, "symmetry": "B", "area_percent_of_strongest": 52, "kinetic_energy_and_motion": "As 43%, Ge 37%"}, {"frequency_cm-1": 127, "symmetry": "A", "area_percent_of_strongest": 39, "kinetic_energy_and_motion": "As 37%, Ge 32%, Mg 25%"}, {"frequency_cm-1": 199, "symmetry": "B", "area_percent_of_strongest": 2, "kinetic_energy_and_motion": "As 57%, P 28%"}, {"frequency_cm-1": 209, "symmetry": "A", "area_percent_of_strongest": 100, "kinetic_energy_and_motion": "As 72%, Ge 15%"}, {"frequency_cm-1": 220, "symmetry": "B", "area_percent_of_strongest": 4, "kinetic_energy_and_motion": "As 78%; stretches Ge–As"}, {"frequency_cm-1": 243, "symmetry": "B", "area_percent_of_strongest": 6, "kinetic_energy_and_motion": "Ge 60%, Mg 30%; stretches Ge–As"}, {"frequency_cm-1": 244, "symmetry": "A", "area_percent_of_strongest": 5, "kinetic_energy_and_motion": "Ge 63%, Mg 22%; stretches Ge–As"}, {"frequency_cm-1": 260, "symmetry": "B", "area_percent_of_strongest": 48, "kinetic_energy_and_motion": "As 52%, Ge 46%; stretches Ge–As"}, {"frequency_cm-1": 262, "symmetry": "A", "area_percent_of_strongest": 3, "kinetic_energy_and_motion": "Ge 41%, Mg 35%, As 21%; stretches Ge–As"}, {"frequency_cm-1": 264, "symmetry": "A", "area_percent_of_strongest": 26, "kinetic_energy_and_motion": "Ge 49%, As 32%, Mg 16%; stretches Ge–As"}, {"frequency_cm-1": 276, "symmetry": "B", "area_percent_of_strongest": 9, "kinetic_energy_and_motion": "Mg 70%, As 30%"}, {"frequency_cm-1": 287, "symmetry": "A", "area_percent_of_strongest": 13, "kinetic_energy_and_motion": "Mg 66%, As 27%"}, {"frequency_cm-1": 291, "symmetry": "B", "area_percent_of_strongest": 18, "kinetic_energy_and_motion": "Mg 58%, As 31%"}, {"frequency_cm-1": 294, "symmetry": "A", "area_percent_of_strongest": 21, "kinetic_energy_and_motion": "Mg 73%, As 25%"}, {"frequency_cm-1": 332, "symmetry": "B", "area_percent_of_strongest": 7, "kinetic_energy_and_motion": "P 49%, Mg 47%"}, {"frequency_cm-1": 357, "symmetry": "B", "area_percent_of_strongest": 22, "kinetic_energy_and_motion": "P 76%, Ge 18%; stretches Ge–P"}, {"frequency_cm-1": 363, "symmetry": "A", "area_percent_of_strongest": 20, "kinetic_energy_and_motion": "P 65%, Mg 24%"}], "optical_modes_by_where_symmetry_allows_them": {"Raman and infrared": "10A + 11B"}, "mean_electronic_permittivity": 9.58}, "ground_state": {"method": "r²SCAN", "program": "dft", "energy_above_hull_meV_per_atom": 12, "magnetic_order": "none"}, "notes_on_the_results": {"notes": ["In the vibration at 209 cm⁻¹, with the largest move of an atom taken as 0.1 Å, the first-order changes of length include +0.07 Å for Ge–As (2.43 to 2.44 Å long), −0.04 Å for Mg–P (2.55 Å long) and −0.08 to −0.06 Å for Mg–As (2.60 to 2.62 Å long).", "With a least direct gap of only 1.46 eV in r²SCAN, the Raman strengths are rough, and in our test a gap of 1.2 eV gave ZnO the wrong strongest line. They grow fast as a gap narrows, so any error in the gap shows in them, and a laser of 2.33 eV that is near the real gap, or above it, gives other strengths, by resonance.", "Polar modes are given at their transverse frequencies, with only the Raman area that is scattered within about 15 cm⁻¹ of those. Their longitudinal and oblique waves scatter at other frequencies, up to 381 cm⁻¹, and are left out of the lines, the total and the shares."]}, "run_times": {"this_property": ["r²SCAN DFPT Γ-point phonons, permittivity and Born charges with their ground state (8 atoms, 135 k-points, 476-point k-mesh for the density and further k-points of its own for the field's response): 2.5 min on 16 vCPUs (AMD EPYC).", "r²SCAN DFPT Raman tensors and χ⁽²⁾ with their ground state (8 atoms, 4×4×4 k-mesh, 8×8×8 k-mesh for the density and further k-points of its own for the field's response): 9.8 min on 16 vCPUs (AMD EPYC).", "Together these used 3.3 vCPU-hours."]}}